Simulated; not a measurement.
{"formula": "La3BiO7", "space_group": "Cmcm", "property": "Raman spectrum", "method": {"name": "harmonic modes at Γ, from force constants, Born charges and Raman tensors by perturbation theory in r²SCAN, with Placzek's formula for a powder's areas at 532 nm and 300 K, off resonance", "program": "The DFT code, with our own scripts for the modes, their symmetries and their areas", "known_error": "In our tests on 40 insulators, half of 110 measured Raman lines were met within 1.4%, and nine in ten within 7%; the line of largest area was the one that is measured strongest in 8 of 10 crystals (whose spectra we took from memory), and no efficiency was set against a measured one."}, "notes": ["Strongest means of largest area. Widths aren't calculated, and a narrow line may stand taller.", "Only a few kinds of bond are examined in naming a mode's motion, so it may also stretch others.", "The vibrations are calculated without spin–orbit coupling, which can shift them with such heavy atoms.", "The remaining notes are on the crystal's structure and ground state.", "The gap in r²SCAN is typically 20 to 30% too narrow, by our tests."], "caution": "Some of these results are doubtful; see the notes after them.", "values": {"lines_allowed_by_symmetry": 27, "strongest_line_cm-1": 606, "strongest_line_percent_of_area": 52, "strongest_line_efficiency_1e-9_per_cm_per_sr": 1500, "total_efficiency_1e-9_per_cm_per_sr": 2900, "lines": [{"frequency_cm-1": 91, "symmetry": "B1g", "area_percent_of_strongest": 2, "kinetic_energy_and_motion": "La 95%"}, {"frequency_cm-1": 118, "symmetry": "B1g", "area_percent_of_strongest": 5, "kinetic_energy_and_motion": "La 84%, O 16%"}, {"frequency_cm-1": 120, "symmetry": "B2g", "area_percent_of_strongest": "<1", "kinetic_energy_and_motion": "O 58%, La 42%"}, {"frequency_cm-1": 128, "symmetry": "Ag", "area_percent_of_strongest": 1, "kinetic_energy_and_motion": "La 96%"}, {"frequency_cm-1": 164, "symmetry": "B1g", "area_percent_of_strongest": 7, "kinetic_energy_and_motion": "O 84%, La 16%"}, {"frequency_cm-1": 170, "symmetry": "B3g", "area_percent_of_strongest": "<1", "kinetic_energy_and_motion": "La 97%"}, {"frequency_cm-1": 171, "symmetry": "B2g", "area_percent_of_strongest": "<1", "kinetic_energy_and_motion": "La 56%, O 44%"}, {"frequency_cm-1": 178, "symmetry": "Ag", "area_percent_of_strongest": "<1", "kinetic_energy_and_motion": "La 87%"}, {"frequency_cm-1": 208, "symmetry": "B1g", "area_percent_of_strongest": 4, "kinetic_energy_and_motion": "O 100%"}, {"frequency_cm-1": 251, "symmetry": "Ag", "area_percent_of_strongest": 2, "kinetic_energy_and_motion": "O 95%"}, {"frequency_cm-1": 257, "symmetry": "B3g", "area_percent_of_strongest": 1, "kinetic_energy_and_motion": "O 100%"}, {"frequency_cm-1": 271, "symmetry": "Ag", "area_percent_of_strongest": 3, "kinetic_energy_and_motion": "O 88%"}, {"frequency_cm-1": 297, "symmetry": "B3g", "area_percent_of_strongest": 8, "kinetic_energy_and_motion": "O 100%"}, {"frequency_cm-1": 310, "symmetry": "B3g", "area_percent_of_strongest": 18, "kinetic_energy_and_motion": "O 100%"}, {"frequency_cm-1": 311, "symmetry": "B2g", "area_percent_of_strongest": 5, "kinetic_energy_and_motion": "O 99%"}, {"frequency_cm-1": 317, "symmetry": "Ag", "area_percent_of_strongest": 15, "kinetic_energy_and_motion": "O 100%"}, {"frequency_cm-1": 324, "symmetry": "B1g", "area_percent_of_strongest": 2, "kinetic_energy_and_motion": "O 97%"}, {"frequency_cm-1": 373, "symmetry": "Ag", "area_percent_of_strongest": 4, "kinetic_energy_and_motion": "O 100%"}, {"frequency_cm-1": 382, "symmetry": "B1g", "area_percent_of_strongest": 2, "kinetic_energy_and_motion": "O 99%"}, {"frequency_cm-1": 405, "symmetry": "B1g", "area_percent_of_strongest": 2, "kinetic_energy_and_motion": "O 100%"}, {"frequency_cm-1": 418, "symmetry": "B3g", "area_percent_of_strongest": "<1", "kinetic_energy_and_motion": "O 98%"}, {"frequency_cm-1": 476, "symmetry": "Ag", "area_percent_of_strongest": 8, "kinetic_energy_and_motion": "O 100%"}, {"frequency_cm-1": 491, "symmetry": "B2g", "area_percent_of_strongest": 1, "kinetic_energy_and_motion": "O 100%; stretches Bi–O"}, {"frequency_cm-1": 515, "symmetry": "B3g", "area_percent_of_strongest": "<1", "kinetic_energy_and_motion": "O 100%; stretches Bi–O"}, {"frequency_cm-1": 585, "symmetry": "B1g", "area_percent_of_strongest": 1, "kinetic_energy_and_motion": "O 100%; stretches Bi–O"}, {"frequency_cm-1": 606, "symmetry": "Ag", "area_percent_of_strongest": 100, "kinetic_energy_and_motion": "O 100%; stretches Bi–O"}, {"frequency_cm-1": 649, "symmetry": "B3g", "area_percent_of_strongest": "<1", "kinetic_energy_and_motion": "O 99%; stretches Bi–O"}], "optical_modes_by_where_symmetry_allows_them": {"Raman": "8Ag + 8B1g + 4B2g + 7B3g", "infrared": "10B1u + 11B2u + 9B3u", "neither Raman nor infrared": "6Au"}, "mean_electronic_permittivity": 4.59}, "structure": {"cell": {"a": 7.856, "b": 11.203, "c": 7.996}, "sites": [["La", "4a", 0, 0, 0], ["La", "8g", 0.2358, 0.2642, 0.25], ["Bi", "4b", 0, 0.5, 0], ["O", "4c", 0, 0.1349, 0.25], ["O", "4c", 0, 0.4314, 0.25], ["O", "4c", 0, 0.8718, 0.25], ["O", "16h", 0.198, 0.3763, 0.5275]], "relaxed_in": "r²SCAN", "starting_structure": "a calculated one from the Alexandria database"}, "ground_state": {"method": "r²SCAN", "program": "dft", "energy_above_hull_meV_per_atom": 0, "magnetic_order": "none"}, "notes_on_the_results": {"notes": ["In the vibration at 606 cm⁻¹, with the largest move of an atom taken as 0.1 Å, the first-order changes of length include 0.00 to +0.10 Å for Bi–O (2.09 to 2.14 Å long, and changing most at 2.09) and −0.08 to +0.01 Å for La–O (2.35 to 2.76 Å long, and changing most at 2.43).", "For the three strongest lines, the sites with at least 15% of the kinetic energy are: O4 (99%) in the Ag line at 606 cm⁻¹; O4 (66%) and O3 (23%) in the B3g line at 310 cm⁻¹; O4 (86%) in the Ag line at 317 cm⁻¹. An element's sites are numbered in the structure's order.", "With a least direct gap of only 2.09 eV in r²SCAN, the Raman strengths are rough, and in our test a gap of 1.2 eV gave ZnO the wrong strongest line. They grow fast as a gap narrows, so any error in the gap shows in them, and a laser of 2.33 eV that is near the real gap, or above it, gives other strengths, by resonance.", "A separate calculation of its harmonic spectrum, by frozen waves, found no imaginary mode at its own wavevectors."]}, "run_times": {"this_property": ["r²SCAN DFPT Γ-point phonons, permittivity and Born charges with their ground state (22 atoms, 48 k-points, further k-points of its own for the field's response): 7.5 min on 4 vCPUs (Intel Xeon Platinum 8259CL).", "r²SCAN DFPT Raman tensors and χ⁽²⁾ with their ground state (22 atoms, 48 k-points, further k-points of its own for the field's response): 3.6 min on 16 vCPUs (AMD EPYC).", "Together these used 87 vCPU-minutes."]}}